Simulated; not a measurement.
{"series": "Core levels after a step on amorphous InGaZnO₄ with 6.9 OH per nm²: Ta(NtBu)(NEt₂)₃ loses one NEt₂ after another, the first as it arrives from the gas", "what_changes": "the number of ligands already lost", "about": "These values are gathered from the members' own records, and the series may have further members that aren't given here. A pair of members is compared in the methods that have both. The methods disagree on it if two put it in opposite orders, each by more than any stated margin, and it's otherwise too close to tell if one is within that margin. Signs are counted likewise. A percentage is null where the mean size is within the margin. Agreement between methods doesn't show that they're right.", "quantities": [{"quantity": "Ta 4f7/2 binding energy from the clean face's vacuum level, in eV", "methods_and_checks": ["Plane-wave PAW DFT in VASP 6.6.1, as the difference of total energies with and without a core hole, corrected on a surface for the hole's periodic images. Each functional takes the same structure, which r²SCAN+rVV10 in our DFT code relaxed, mostly from a learned potential's proposal. Each element's binding energies are tied to one measured line, so the functionals' agreement on their size shows little, and it's their changes between members that test them. The runs have a frozen core, and on our test molecules r²SCAN's 2p shifts of Al, Si, P and S were on average 6 to 7% larger than all-electron PySCF's, by up to 0.6 eV, and some metals' were off by as large a share or more. A small shift whose initial- and final-state parts nearly cancel can be off by a larger one. A member with unlike atoms of an element gives the sort that its note names. Unless the quantity names an element, that atom can be of another element from one member to the next, as the one that binds comes first. Outside metals each face has its own zero, its vacuum level, so a change of binding energy between faces includes that of their potentials, and spectra wouldn't show it as it stands. Members can differ in their site and coverage, and their own records have the known errors."], "members": [{"member": "0", "note": "4f7/2 of Ta in C12H29N3Ta, bonded to 3 N, and to 2 O of the surface; its sort is unchecked against measurements", "r²SCAN": 28.96, "HSE06": 28.9, "PBEsol": 28.5}, {"member": "1", "note": "4f7/2 of Ta in C8H19N2Ta, bonded to 2 N, and to 3 O of the surface; its sort is unchecked against measurements", "r²SCAN": 28.8, "HSE06": 28.71, "PBEsol": 28.36}], "agreement": {"margin": 0.1, "all methods": {"on_each_member's_sign": {"agree": 2, "disagree": 0}, "on_each_pair's_order": {"agree": 1, "disagree": 0}}, "HSE06 against r²SCAN": {"on_each_member's_sign": {"agree": 2, "disagree": 0}, "on_each_pair's_order": {"agree": 1, "disagree": 0}, "mean_difference": -0.075, "mean_absolute_difference_as_percent_of_the_mean_size": 0.3, "mean_absolute_difference_in_changes_between_members_as_percent_of_their_mean_size": 18.7}, "PBEsol against r²SCAN": {"on_each_member's_sign": {"agree": 2, "disagree": 0}, "on_each_pair's_order": {"agree": 1, "disagree": 0}, "mean_difference": -0.45, "mean_absolute_difference_as_percent_of_the_mean_size": 1.6, "mean_absolute_difference_in_changes_between_members_as_percent_of_their_mean_size": 12.5}}}, {"quantity": "N 1s binding energy from the clean face's vacuum level, in eV", "methods_and_checks": ["Plane-wave PAW DFT in VASP 6.6.1, as the difference of total energies with and without a core hole, corrected on a surface for the hole's periodic images. Each functional takes the same structure, which r²SCAN+rVV10 in our DFT code relaxed, mostly from a learned potential's proposal. Each element's binding energies are tied to one measured line, so the functionals' agreement on their size shows little, and it's their changes between members that test them. The runs have a frozen core, and on our test molecules r²SCAN's 2p shifts of Al, Si, P and S were on average 6 to 7% larger than all-electron PySCF's, by up to 0.6 eV, and some metals' were off by as large a share or more. A small shift whose initial- and final-state parts nearly cancel can be off by a larger one. A member with unlike atoms of an element gives the sort that its note names. Unless the quantity names an element, that atom can be of another element from one member to the next, as the one that binds comes first. Outside metals each face has its own zero, its vacuum level, so a change of binding energy between faces includes that of their potentials, and spectra wouldn't show it as it stands. Members can differ in their site and coverage, and their own records have the known errors."], "members": [{"member": "0", "note": "1s of N in C12H29N3Ta, bonded to 2 C and Ta, and to Ga of the surface; its sort is unchecked against measurements", "r²SCAN": 403.27, "HSE06": 403.43, "PBEsol": 403.39}, {"member": "1", "note": "1s of N in C8H19N2Ta, bonded to C and Ta; its sort is unchecked against measurements", "r²SCAN": 400.79, "HSE06": 400.88, "PBEsol": 400.98}], "agreement": {"margin": 0.1, "all methods": {"on_each_member's_sign": {"agree": 2, "disagree": 0}, "on_each_pair's_order": {"agree": 1, "disagree": 0}}, "HSE06 against r²SCAN": {"on_each_member's_sign": {"agree": 2, "disagree": 0}, "on_each_pair's_order": {"agree": 1, "disagree": 0}, "mean_difference": 0.125, "mean_absolute_difference_as_percent_of_the_mean_size": 0.0, "mean_absolute_difference_in_changes_between_members_as_percent_of_their_mean_size": 2.8}, "PBEsol against r²SCAN": {"on_each_member's_sign": {"agree": 2, "disagree": 0}, "on_each_pair's_order": {"agree": 1, "disagree": 0}, "mean_difference": 0.155, "mean_absolute_difference_as_percent_of_the_mean_size": 0.0, "mean_absolute_difference_in_changes_between_members_as_percent_of_their_mean_size": 2.8}}}, {"quantity": "C 1s binding energy from the clean face's vacuum level, in eV", "methods_and_checks": ["Plane-wave PAW DFT in VASP 6.6.1, as the difference of total energies with and without a core hole, corrected on a surface for the hole's periodic images. Each functional takes the same structure, which r²SCAN+rVV10 in our DFT code relaxed, mostly from a learned potential's proposal. Each element's binding energies are tied to one measured line, so the functionals' agreement on their size shows little, and it's their changes between members that test them. The runs have a frozen core, and on our test molecules r²SCAN's 2p shifts of Al, Si, P and S were on average 6 to 7% larger than all-electron PySCF's, by up to 0.6 eV, and some metals' were off by as large a share or more. A small shift whose initial- and final-state parts nearly cancel can be off by a larger one. A member with unlike atoms of an element gives the sort that its note names. Unless the quantity names an element, that atom can be of another element from one member to the next, as the one that binds comes first. Outside metals each face has its own zero, its vacuum level, so a change of binding energy between faces includes that of their potentials, and spectra wouldn't show it as it stands. Members can differ in their site and coverage, and their own records have the known errors."], "members": [{"member": "0", "note": "1s of C in C12H29N3Ta, bonded to 2 H, N and C; its sort is unchecked against measurements", "r²SCAN": 290.25, "HSE06": 290.33, "PBEsol": 290.2}, {"member": "1", "note": "1s of C in C8H19N2Ta, bonded to 2 H, N and C; its sort is unchecked against measurements", "r²SCAN": 289.84, "HSE06": 289.9, "PBEsol": 289.83}], "agreement": {"margin": 0.1, "all methods": {"on_each_member's_sign": {"agree": 2, "disagree": 0}, "on_each_pair's_order": {"agree": 1, "disagree": 0}}, "HSE06 against r²SCAN": {"on_each_member's_sign": {"agree": 2, "disagree": 0}, "on_each_pair's_order": {"agree": 1, "disagree": 0}, "mean_difference": 0.07, "mean_absolute_difference_as_percent_of_the_mean_size": 0.0, "mean_absolute_difference_in_changes_between_members_as_percent_of_their_mean_size": 4.9}, "PBEsol against r²SCAN": {"on_each_member's_sign": {"agree": 2, "disagree": 0}, "on_each_pair's_order": {"agree": 1, "disagree": 0}, "mean_difference": -0.03, "mean_absolute_difference_as_percent_of_the_mean_size": 0.0, "mean_absolute_difference_in_changes_between_members_as_percent_of_their_mean_size": 9.8}}}, {"quantity": "shift from the substrate's own line, of a surface atom that the species has changed, in eV", "methods_and_checks": ["Plane-wave PAW DFT in VASP 6.6.1, as the difference of total energies with and without a core hole, corrected on a surface for the hole's periodic images. Each functional takes the same structure, which r²SCAN+rVV10 in our DFT code relaxed, mostly from a learned potential's proposal. Each element's binding energies are tied to one measured line, so the functionals' agreement on their size shows little, and it's their changes between members that test them. The runs have a frozen core, and on our test molecules r²SCAN's 2p shifts of Al, Si, P and S were on average 6 to 7% larger than all-electron PySCF's, by up to 0.6 eV, and some metals' were off by as large a share or more. A small shift whose initial- and final-state parts nearly cancel can be off by a larger one. A member with unlike atoms of an element gives the sort that its note names. Unless the quantity names an element, that atom can be of another element from one member to the next, as the one that binds comes first. Outside metals each face has its own zero, its vacuum level, so a change of binding energy between faces includes that of their potentials, and spectra wouldn't show it as it stands. Members can differ in their site and coverage, and their own records have the known errors."], "members": [{"member": "0", "note": "1s of surface O bonded to Ga and In, and to Ta of the species; its sort is unchecked against measurements", "r²SCAN": 0.35, "HSE06": 0.38, "PBEsol": 0.33}, {"member": "1", "note": "1s of surface O bonded to Ga, and to Ta of the species; its sort is unchecked against measurements", "r²SCAN": 0.11, "HSE06": 0.14, "PBEsol": 0.12}], "agreement": {"margin": 0.1, "all methods": {"on_each_member's_sign": {"agree": 2, "disagree": 0}, "on_each_pair's_order": {"agree": 1, "disagree": 0}}, "HSE06 against r²SCAN": {"on_each_member's_sign": {"agree": 2, "disagree": 0}, "on_each_pair's_order": {"agree": 1, "disagree": 0}, "mean_difference": 0.03, "mean_absolute_difference_as_percent_of_the_mean_size": 13.0, "mean_absolute_difference_in_changes_between_members_as_percent_of_their_mean_size": 0.0}, "PBEsol against r²SCAN": {"on_each_member's_sign": {"agree": 2, "disagree": 0}, "on_each_pair's_order": {"agree": 1, "disagree": 0}, "mean_difference": -0.005, "mean_absolute_difference_as_percent_of_the_mean_size": 6.5, "mean_absolute_difference_in_changes_between_members_as_percent_of_their_mean_size": 12.5}}}]}